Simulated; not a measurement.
{"compound": "BNH3F3", "formula": "H3BF3N", "g_per_mol": 84.8, "smiles": "[NH3+][B-](F)(F)F", "crystal": "The start is a measured structure (at 95 K, Mebs et al., 2010, doi:10.1021/jp100995n; COD 1502675). As it's used here, it's in Pbca and is made of molecules, with 8 H3BF3N in a primitive cell.", "method": "Plane-wave PAW DFT in VASP 6.6.1, at 520 eV, without spin–orbit coupling. rev-vdW-DF2 relaxed the crystal, with its cell and in its starting symmetry unless a mode at Γ proved clearly unstable, and the free molecule. r²SCAN-D4, r²SCAN+rVV10 and, in all but the dearest crystals, PBE0-D4 are single points on those structures. The compound is taken to stay this crystal and to evaporate whole: melting, other crystal forms, the loss of a ligand and decomposition weren't calculated, so a value doesn't show that it can be sublimed. Each molecule is in a cube that keeps it over 9 Å from its images, with a dipole correction. The crystal's k-mesh is 2×2×2 for its energies, in a primitive cell of 7.9×8.0×9.2 Å. PBE0's exact exchange is cut off at 7 Å in both phases. No larger or smaller molecule was tried in the vapour. Every method shares rev-vdW-DF2's harmonic vibrations. The crystal has no thermal expansion or disorder, which overstates the entropy of sublimation and the pressure. The gas is ideal, with one conformer and any mirror image. Above its melting point the real pressure is the liquid's, which is lower. The vibrations come from finite differences, of 0.007 Å in the gas and 0.007 Å in the crystal, in a cell of 128 atoms at one k-point, with Phonopy and no dipole–dipole correction. Imaginary modes count as real, and none as under 8 cm⁻¹. By our own approximation, each group that can turn has a weak further spring, so that its entropy tends to a free rotor's and doesn't grow without limit.", "known_errors": ["In a check against measurements, rev-vdW-DF2 met our marks for enthalpies and temperatures, but missed our mark for changes between like compounds. They're mostly halides, carbonyls, cyclopentadienyls and β-diketonates, with no amide or alkoxide. Some vibrations, single points and gases' shapes were redone after its first scores.", "On 69 measured crystals the enthalpy's mean error was 13% in rev-vdW-DF2, 13% in r²SCAN-D4, 19% in r²SCAN+rVV10 and 11% in PBE0-D4, with biases of +8%, +3%, +17% and +3%. Part of that is the measurements', as two of one compound differ by 13% on average, in the 39 that have several. In rev-vdW-DF2 the change between 92 like pairs was off by 14 kJ/mol (81% of its mean size), with the right sign in 40 of the 53 changes of 10 kJ/mol or more.", "On 29, the kelvins at which a measured pressure is reached were off by 8%, 12%, 8% and 12%, in that order of methods, and the pressures by a mean 1.0, 1.6, 1.0 and 1.7 powers of ten. For the 16 metal-organics, hypothetical packings included, log10 of the calculated pressure over the measured one averaged +1.2, +1.9, +0.1 and +2.4, and 9 M(acac)3's entropies of sublimation were 12 to 20% too high, which r²SCAN+rVV10's high enthalpies offset.", "Hypothetical packings were off by 24% in 25 enthalpies and 15% in 6 temperatures, in rev-vdW-DF2. The worst temperature, ZrBr4's, was off by -44%.", "A second DFT program, our DFT code, repeated 44 early crystals' static energies on the same structures. It differed by a mean 1.5% in r²SCAN+rVV10, but was always lower in rev-vdW-DF2: by 4 to 7% for compounds with carbon, and by up to 18% for halides.", "In small crystals, 680 eV (six tested) or finer grids (five) moved the static energies by 0.6% at most. Another 3 Å on the least vacuum and the mesh's least repeat (eleven) moved them by up to 0.3%, or 2% in SbI3. A larger cell for the vibrations moved six crystals' entropies by up to 1.6%, and their lowest optical modes by up to 7%, but in 39 whose first cell had forces of over 0.04 eV/Å it moved the entropy by up to 6%, and in 17 of those a low mode by 10 to 58%. ", "For a random 30 early molecules of over 35 atoms, a longer search of the gas's shapes, from another seed, gained at most 0.6 kJ/mol (0.3% of the static energy). "], "spin": {"net_unpaired_electrons": "0", "about": "No other spin of the crystal's own molecule was calculated."}, "sublimation": [{"change": "BNH3F3, crystal → BNH3F3, gas", "static_energy_kJ_per_mol": {"rev-vdW-DF2": 121.3, "r²SCAN-D4": 124.7, "r²SCAN+rVV10": 132.0, "PBE0-D4": 117.8, "range": "14.2 kJ/mol, 11% of their mean size"}, "enthalpy_at_298_K_kJ_per_mol": {"rev-vdW-DF2": 115.2, "r²SCAN-D4": 118.7, "r²SCAN+rVV10": 125.9, "PBE0-D4": 111.7, "range": "14.2 kJ/mol, 12% of their mean size"}, "entropy_at_298_K_and_1_bar_J_per_mol_K": 180, "zero_point_change_kJ_per_mol": -5.6}], "vapour_pressure_over_the_crystal": {"°C": [25, 175, 225, 275], "log10_Pa": {"r²SCAN-D4": [-6.4, 0.5, 1.9, 3.0], "r²SCAN+rVV10": [-7.7, -0.3, 1.1], "PBE0-D4": [-5.2, 1.3, 2.6, 3.7]}, "K_at_which_it_is_133_Pa_(1_Torr)": {"rev-vdW-DF2": 493, "r²SCAN-D4": 508, "r²SCAN+rVV10": 540, "PBE0-D4": 477, "range": "63 K, 12% of their mean size"}}, "parts_of_the_first_static_energy_kJ_per_mol": {"parting_the_rigid_molecules_in_rev-vdW-DF2": 136.0, "their_relaxing_in_the_gas_in_rev-vdW-DF2": -14.7, "the_D4_term_of_r²SCAN-D4": 16.7, "the_D4_term_of_PBE0-D4": 30.2}, "in_rev-vdW-DF2": {"mean_bonds_Å": {"measured": {"B–F": 1.392, "B–N": 1.58}, "relaxed_crystal": {"B–F": 1.412, "B–N": 1.576}, "gas": {"B–F": 1.387, "B–N": 1.677}}, "crystal": {"density_g_per_cm3": 1.938, "short_contacts_between_molecules_Å": {"F···H": 1.93, "B···H": 2.86, "F···N": 2.88}, "lowest_optical_modes_at_Γ_cm-1": "53 58 63 69 71 71 71 71 74 76 77 77", "space_group": "Pbca", "hall_symbol": "-P 2ac 2ab", "cell_Å_and_degrees": [7.918, 9.224, 7.964, 90.0, 90.0, 90.0], "fractional_sites": "F 0.0521 0.6762 0.4295; F 0.9220 0.5855 0.1919; F 0.8373 0.8068 0.3009; N 0.7654 0.5876 0.4548; B 0.8981 0.6674 0.3401; H 0.6460 0.5854 0.4023; H 0.7551 0.6381 0.5701; H 0.8003 0.4816 0.4777"}, "gas": {"BNH3F3": {"search": "The learned potential OrbMol-v2 relaxed 16 shaken starts, with any groups turned, and no other isomer tried. DFT relaxed the shape that it has in the crystal's start, and the potential's lowest. They ended within 0.3 kJ/mol.", "dipole_D": 6.18, "symmetry_within_0.3_Å": {"symmetry_number": 3}, "lowest_modes_cm-1": "132 267 267 424 424 434 658 789 789 862 1185 1185", "structure_Å": "F -0.522 -0.454 -1.241; F -0.407 -0.872 1.046; F -0.454 1.320 0.264; N 1.556 0.006 -0.078; B -0.119 0.000 0.006; H 1.905 -0.938 -0.268; H 1.953 0.331 0.809; H 1.871 0.630 -0.827"}}}, "notes_on_the_results": {"doubts": ["In the gas B–N is over 6% from the crystal's length, so the molecule's own bonding changes as it leaves."]}, "run_times": ["r²SCAN single point on a molecule, to choose its spin, in VASP (8 atoms): 33 s on 16 vCPUs (Intel Xeon).", "rev-vdW-DF2 relaxation of a crystal and its cell in VASP (64 atoms): 220 s on 16 vCPUs (AMD EPYC).", "rev-vdW-DF2 force constants of a crystal by finite differences in VASP (128 atoms): 2,107 s on 16 vCPUs (AMD EPYC).", "phonons and free energies from the force constants, in Phonopy (64 atoms): 2 s on 4 vCPUs (Intel Xeon).", "single points on a crystal, up to r²SCAN+rVV10, in VASP (64 atoms): 145 s on 16 vCPUs (AMD EPYC).", "single points on a crystal, up to PBE0, in VASP (64 atoms): 462 s on 16 vCPUs (Intel Xeon).", "rev-vdW-DF2 single point on a molecule in its crystal's shape, in VASP (8 atoms): 48 s on 16 vCPUs (Intel Xeon).", "a search of a molecule's shapes, with the learned potential OrbMol-v2 (8 atoms): 16 s on 8 vCPUs (AMD EPYC).", "rev-vdW-DF2 relaxation of a molecule in VASP, 2 runs (8 atoms): 192 to 211 s each on 16 vCPUs (AMD EPYC).", "rev-vdW-DF2 force constants of a molecule by finite differences in VASP (8 atoms): 751 s on 16 vCPUs (AMD EPYC).", "single points on a molecule, up to r²SCAN+rVV10, in VASP (8 atoms): 212 s on 16 vCPUs (AMD EPYC).", "single points on a molecule, up to PBE0, in VASP (8 atoms): 75 s on 16 vCPUs (Intel Xeon)."]}